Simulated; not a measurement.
{"formula": "LaPd3S4", "space_group": "Pm-3n", "property": "surface energy and work function", "of": {"face": "(1 1 0)", "termination": "half a plane of PdS2, with Pd at 1.20 Å beneath it as cut"}, "method": {"name": "r²SCAN on a slab", "program": "dft", "known_error": "In our r²SCAN tests, work functions were 0.2 eV too low on average and up to 0.7 (37 faces of 16 crystals), and five elements' mean surface energies within 21% of measurement; compounds' are untested."}, "notes": ["The surface stress is rough: in our test on one face of a metal, it went from 0.8 to 1.9 N/m with the mesh and the thickness.", "The cut leaves half of one plane on each side, and a face that ends in a whole plane can have very different values.", "The cut breaks 9.3 Pd–S (2.39 Å) and 6.2 La–S (2.93 Å) bonds per nm², for the two new faces together.", "The slab is bare and stoichiometric. A learned potential (PET-OMat) chose its cut and starting positions, from which r²SCAN relaxed it. A reconstruction may have been missed, and no other thickness was tried."], "structure": {"cell": {"a": 6.767}, "sites": [["La", "2a", 0, 0, 0], ["Pd", "6c", 0.25, 0, 0.5], ["S", "8e", 0.25, 0.25, 0.25]], "relaxed_in": "r²SCAN", "starting_structure": "a calculated one from the Materials Project", "slab": {"atoms": 48, "thickness_A": 14.4, "surface_cell": {"a": 6.77, "b": 9.57, "gamma": 90.0}}}, "values": {"surface_energy_J_per_m2": 0.95, "work_function_eV": 5.42, "tensile_surface_stress_averaged_over_directions_N_per_m": 0.4, "outer_atoms_move_out_from_slab_middle_A": {"Pd": -0.39, "S": -0.13}}, "ground_state": {"method": "r²SCAN", "program": "dft", "energy_above_hull_meV_per_atom": 0, "magnetic_order": "none"}, "notes_on_the_results": {"notes": ["Another cut of this face gives 0.97 J/m², as the mean of its two sides.", "Another cut of this face gives 0.9 J/m², as the mean of its two sides."]}, "run_times": {"this_property": ["The learned potential PET-OMat, first guess at the structure, which DFT may not use (16 atoms): 10 s on 4 vCPUs (AMD EPYC).", "The learned potential PET-OMat, screening and relaxations of candidate slabs, 3 runs (at most 112 atoms): from 2.0 min (1 face) to 3.4 min (7 faces) on 16 vCPUs (AMD EPYC), summing to 8.0 min.", "r²SCAN relaxation in a fixed cell, 5 runs (cell with vacuum): from 53 s (48 atoms, 24 k-points, 5 steps) to 2.0 min (48 atoms, 24 k-points, 7 steps) on 16 vCPUs (AMD EPYC), summing to 7.6 min.", "r²SCAN single point, 8 runs: from 22 s (16 atoms, 720 k-points) to 90 s (48 atoms, 48 k-points, cell with vacuum) on 16 vCPUs (AMD EPYC), summing to 8.1 min.", "Together these used 6.3 vCPU-hours.", "These runs were for 5 cuts of its faces together."]}}